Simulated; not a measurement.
{"formula": "Ca3GaAs3", "space_group": "P6_3/m", "property": "band gap", "method": {"name": "HSE06, without phonons or spin–orbit coupling, but for the values that name the coupling", "program": "dft", "known_error": "In our tests on 150 semiconductors to which it gave 1 to 4 eV, HSE06 missed the measured gap by 0.3 eV on average, and was up to about 1 eV too narrow in ionic ones."}, "notes": ["HSE06's band edges were sought on its k-mesh, at points where the ground state's bands lie at or near their edges, and where its own levels pointed to a narrower gap. So a place that symmetry doesn't fix is usually taken from those bands, and is only rough.", "Coordinates of k are in the reciprocal axes of the conventional cell."], "caution": "The crystal's structure or ground state is in some doubt; see the notes after the results.", "values": {"band_gap_eV": 1.76, "gap_type": "indirect", "valence_top_at": "near k = (0.13, 0.33, 0)", "conduction_bottom_at": "Γ", "least_direct_gap_eV": 2.22, "least_direct_gap_at": "near k = (0.5, 0, 0.38)", "band_gap_with_spin_orbit_eV": 1.75}, "structure": {"cell": {"a": 8.603, "c": 6.023}, "sites": [["Ca", "6h", 0.3572, 0.0594, 0.25], ["Ga", "2c", "1/3", "2/3", 0.25], ["As", "6h", 0.068, 0.6904, 0.25]], "relaxed_in": "r²SCAN+rVV10", "starting_structure": "a calculated one from the Alexandria database"}, "ground_state": {"method": "r²SCAN+rVV10", "program": "dft", "energy_above_hull_meV_per_atom": 87, "band_gap_eV": 1.38, "magnetic_order": "none"}, "notes_on_the_results": {"notes": ["The gap with spin–orbit coupling is HSE06's, less the 0.01 eV that the coupling takes from the gap in r²SCAN on this structure.", "The remaining notes are on the crystal's structure and ground state.", "The crystal lies 87 meV per atom above another structure of this formula, one from the Materials Project in space group Pnma."]}, "run_times": {"this_property": ["HSE06 single point with band energies (14 atoms, 80 k-points, bands at 8 k-points): 98 s on 16 vCPUs (Intel Xeon).", "r²SCAN single point, 2 runs (14 atoms): 13 s (36 k-points) and 13 s (150 k-points) on 4 vCPUs (Intel Xeon).", "r²SCAN single point with band energies, 3 runs (14 atoms, 36 k-points): from 10 s (bands at 89 k-points) to 16 s (bands at 84 k-points) on 16 vCPUs, summing to 42 s.", "r²SCAN+SOC single point with band energies (14 atoms, 36 k-points, with a search for the band edges over many further k-points): 17 s on 16 vCPUs (Intel Xeon).", "Together these used 44 vCPU-minutes.", "Of these, the runs added for a study of the band edges with spin–orbit coupling (methods run: r²SCAN, r²SCAN+SOC) used 17 vCPU-minutes.", "A calculation may also rest on runs that weren't added for it."]}}